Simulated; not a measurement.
{"formula": "PbC4N6", "space_group": "Pnma", "property": "band gap", "method": {"name": "HSE06, without phonons or spin–orbit coupling, but for the values that name the coupling", "program": "dft", "known_error": "In our tests on 56 compounds of Tl, Pb or Bi, HSE06 without spin–orbit coupling missed the measured gap by 0.5 eV on average, and was usually too wide."}, "notes": ["HSE06's band edges were sought on its k-mesh, at points where the ground state's bands lie at or near their edges, and where its own levels pointed to a narrower gap. So a place that symmetry doesn't fix is usually taken from those bands, and is only rough.", "The change that spin–orbit coupling makes to the gap is from HSE06 made self-consistent with it.", "In our tests on 16 gaps under 4 eV, HSE06 with the coupling was 0.2 eV narrower than measured on average, and it can be 1 eV narrower in an ionic crystal.", "Coordinates of k are in the reciprocal axes of the conventional cell."], "structure": {"cell": {"a": 13.624, "b": 3.956, "c": 12.115}, "sites": [["Pb", "4c", 0.2166, 0.25, 0.1183], ["C", "4c", 0.0165, 0.25, 0.887], ["C", "4c", 0.1543, 0.25, 0.4278], ["C", "4c", 0.1731, 0.25, 0.819], ["C", "4c", 0.4966, 0.25, 0.1381], ["N", "4c", 0.0912, 0.25, 0.3499], ["N", "4c", 0.1108, 0.25, 0.8981], ["N", "4c", 0.2199, 0.25, 0.491], ["N", "4c", 0.238, 0.25, 0.7551], ["N", "4c", 0.411, 0.25, 0.1382], ["N", "4c", 0.4306, 0.25, 0.6118]], "relaxed_in": "r²SCAN", "starting_structure": "a measured one from the Crystallography Open Database"}, "values": {"band_gap_eV": 4.77, "gap_type": "direct", "valence_top_at": "near k = (0, 0.47, 0.06)", "conduction_bottom_at": "near k = (0, 0.47, 0.06)", "least_direct_gap_eV": 4.77, "band_gap_with_spin_orbit_eV": 4.18, "least_direct_gap_with_spin_orbit_eV": 4.18}, "ground_state": {"method": "r²SCAN", "program": "dft", "energy_above_hull_meV_per_atom": 301, "band_gap_eV": 4.07, "band_gap_with_spin_orbit_eV": 3.51, "magnetic_order": "none"}, "notes_on_the_results": {"notes": ["The valence bands are as high at the zone-boundary point k = (0, 0.5, 0.5), to within 0.01 eV."]}, "run_times": {"this_property": ["HSE06 single point with band energies (44 atoms, 10 k-points, bands at 7 k-points): 46 s on 32 vCPUs (Intel Xeon).", "HSE06 single point with band energies (44 atoms, 6 k-points, bands at 3 k-points): 48 s on 16 vCPUs (Intel Xeon).", "HSE06+SOC single point with band energies (44 atoms, 6 k-points, bands at 3 k-points): 2.2 min on 32 vCPUs (Intel Xeon).", "Together these used 1.8 vCPU-hours."]}}